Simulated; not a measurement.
{"formula": "La3MnCo8", "space_group": "R3m", "property": "Bader charges", "method": {"name": "r²SCAN, with Bader's analysis of the density", "program": "our DFT code", "known_error": "In our tests on over 100 crystals, our DFT code's and VASP's mean charges of an element differed by 0.01 e in the median, and by about 0.3 e at most, in perchlorates, where our DFT code's match a calculation with all the electrons."}, "notes": ["Sites are numbered by element in the order of the structure's list, and are given only where an element's atoms differ by 0.05 e or more.", "A Bader charge is not an oxidation state: in a salt it's usually smaller, and in an alloy it also counts how the atoms share the space.", "Our own script averages the atoms' charges, and gives any maximum of the density on a bond between two like atoms of a non-metal or metalloid to those atoms.", "Electrons between the atoms, as in an electride, count as an atom's unless the density has a maximum there.", "The remaining notes are on the crystal's structure and ground state.", "r²SCAN puts the magnetic metals Cr, Fe and Co too low in energy beside many of their compounds, so one that has been made can seem unstable, most of all where that element is among its competing phases.", "r²SCAN can give a metal moments that are too large, or that the real one lacks, and can choose the wrong order."], "structure": {"cell": {"a": 4.957, "c": 26.856}, "sites": [["La", "3a", 0, 0, 0], ["La", "3a", 0, 0, 0.1245], ["La", "3a", 0, 0, 0.5076], ["Mn", "3a", 0, 0, 0.6218], ["Co", "3a", 0, 0, 0.3105], ["Co", "3a", 0, 0, 0.8146], ["Co", "9b", 0.1647, 0.8353, 0.9022], ["Co", "9b", 0.1661, 0.8339, 0.3944]], "relaxed_in": "r²SCAN", "starting_structure": "a guess, made by putting other elements into a known structure and scaling its cell"}, "values": {"mean_charges_e": {"La": 1.1, "Mn": 0.42, "Co": -0.46}, "charges_of_unlike_sites_e": {"La1": 1.17, "La2": 1.05, "La3": 1.07, "Co1": -0.41, "Co2": -0.54, "Co3": -0.44, "Co4": -0.48}, "mean_basin_volumes_Å3": {"La": 19.4, "Mn": 14.3, "Co": 14.7}}, "ground_state": {"method": "r²SCAN", "program": "our DFT code", "energy_above_hull_meV_per_atom": 147, "magnetic_order": "antiferromagnetic"}, "run_times": {"this_property": ["Our DFT code, r²SCAN single point with Bader charges (24 atoms, 256 k-points, spin-polarised): 3.7 min on 16 vCPUs (AMD EPYC)."]}}